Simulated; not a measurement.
{"material": "amorphous InGaZnO₄", "defect": "Ba in place of In", "method": "These results are calculated by density functional theory, in the hybrid HSE06 unless a key names another functional. The film is modelled by 6 periodic cells, with no surface, which were chosen from 8 for a low energy and a wide gap. First the learned potential PET-MAD-S 1.6 quenched them from the melt at about 60 K/ps, with springs to keep hot anions from pairing. r²SCAN then aged each by keeping whichever of over 100 local disturbances lowered it, and r²SCAN+rVV10 relaxed it to zero stress. Plain r²SCAN then relaxed its atoms once more. Each site is a random In atom of a cell. The film only relaxes about the defect, and isn't melted or annealed with it, so an impurity that was there during growth may be bonded otherwise. Our plane-wave PAW DFT code relaxed each charge at fixed volume and spin, first in r²SCAN (500 eV) from distorted starts and from the neighbouring charges' structures, and then in HSE06 (450 eV) from the best of those, at the k-point (¼, ¼, ¼), with Γ too for the band edges. Spin–orbit coupling and zero-point motion are left out. Charged cells have Kumagai and Oba's correction, and vertical levels that of Gake et al., both in our own code, with the film's dielectric constants from perturbation theory in r²SCAN, at Γ in one to three of its cells.", "known_error": "In our tests, mostly on vacancies, H and main-group guests in oxides and nitrides, a site's thermodynamic level in HSE06 moved by 0.05 eV in VASP at the same structures (root mean square), by 0.2 in a cell four times as large, and by 0.2 with 60% more starts, which moved a mean of six sites by 0.1. Most hardly moved, and a few by 1 eV or more. Those starts moved HSE06's vertical levels by 0.4 eV, and formation energies in both HSE06 and r²SCAN by 0.2, apart from two sites in Si₃N₄. Where we compared them, HSE06's gaps of such cells lay from about 1.5 eV under measured ones (SiO₂ and AlN) to about 1 over (Nb₂O₅), so whether a level near an edge is in a real film's gap isn't settled.", "check_against_measurements": "In HSE06, eleven vertical levels in amorphous oxides were 0.9 eV from measured absorption, photoemission and detrapping energies (root mean square), which misses our bar of 0.6, though an absorption also has the attraction that these leave out. The error in a change was 1.2 eV, against 2.1 for predicting none. HSE06's thermodynamic levels in two silicate glasses failed against redox potentials in melts: under 80% of pairs were in order, and changes were worse than predicting none. A melt compensates each charge and these cells don't, and the errors follow the defect's charge, by about 1 eV for each unit.", "definitions": "A level is the Fermi level at which two relaxed charges are equal in energy, whatever barrier lies between them. A vertical level keeps the atoms of its first charge, and has no attraction between electron and hole. Each method's edges are its own highest filled and lowest empty levels of the same cell with nothing added. They can be tail states, and they and the film's own traps can lie on the miscoordinated atoms that a fast quench leaves. U is the level at which a charge gains an electron less that at which it loses one. It is given only at sites where every carrier is on or beside the defect, and the spin on the Ba changes in both steps with no bond between anions made or broken, so its mean needn't be the difference of the mean levels. A carrier counts as spread if under about half of it lies in a sphere of 15 atoms' volume. So small a cell can't hold a shallow, hydrogen-like state. A state with no unpaired electron is spin-restricted. Each method has its own state of each charge, which is the lowest that it found, except that one with a spread carrier has to be 0.7 eV lower to count, and one with a carrier trapped elsewhere 0.5 eV. Charges that weren't tried can be lower, as the film itself can trap further carriers. A bond is any contact within 0.45 Å of the covalent radii's sum that no third atom bridges at over 80°. Formation energies have the Fermi level at the method's own valence edge, and exchange atoms with bcc Ba and tetragonal In. They leave out what the glass itself gained, where undoing the defect shows a gain. If the Ba held all the change, its formal valence would be the charge plus 3. An atom's spin or share is that in its Voronoi cell.", "charges_tried": ["0", "−1"], "site": "2 of 6", "place_angstrom": [6.45, 4.66, 0.59], "bonds_of_the_In_that_was_there_in_r2scan": "O at 2.06, O at 2.07, O at 2.08, O at 2.19, O at 2.38 Å", "the_host_cells_atoms_by_number_of_bonds_in_r2scan": {"Ga": {"4": 6, "5": 8, "6": 1}, "In": {"5": 10, "6": 5}, "O": {"3": 24, "4": 36}, "Zn": {"4": 9, "5": 6}}, "structure_before_relaxing_made_from_the_r2scan_host": {"lattice_angstrom": [[10.762, 0.066, 0.097], [0.063, 10.805, 0.177], [0.095, 0.18, 10.939]], "positions_angstrom": {"Ga1": [2.59, 1.94, 9.95], "Ga2": [9.46, 5.18, 1.3], "Ga3": [8.39, 5.13, 3.94], "Ga4": [1.26, 4.55, 8.1], "Ga5": [6.29, 9.72, 11.12], "Ga6": [4.01, 0.73, 1.12], "Ga7": [6.74, 2.55, 2.58], "Ga8": [10.68, 6.8, 5.81], "Ga9": [8.2, 8.57, 4.91], "Ga10": [0.87, 7.82, 10.65], "Ga11": [3.27, 10.95, 4.59], "Ga12": [10.82, 9.31, 8.26], "Ga13": [5.03, 8.96, 6.16], "Ga14": [10.84, 10.17, 5.41], "Ga15": [7.65, 3.0, 7.92], "In16": [9.28, 6.02, 9.02], "In17": [0.11, 2.49, 3.29], "In18": [4.53, 4.32, 8.61], "In19": [1.58, 4.73, 0.12], "In20": [3.79, 6.86, 1.08], "In21": [5.02, 1.25, 7.4], "In22": [2.47, 7.81, 7.76], "In23": [7.12, 6.26, 6.6], "In24": [5.58, 7.35, 9.18], "In25": [9.94, 1.98, 0.24], "In26": [10.5, 1.49, 8.12], "In27": [7.66, 9.73, 8.04], "In28": [9.11, 10.71, 2.88], "In29": [1.54, -0.77, 1.87], "O30": [0.79, 1.58, 9.8], "O31": [6.65, 2.2, 6.33], "O32": [8.01, 4.81, 7.81], "O33": [10.56, 5.55, 7.14], "O34": [3.7, 5.92, 4.23], "O35": [1.93, 3.27, 3.97], "O36": [2.5, 5.78, 7.56], "O37": [8.74, 2.41, 9.47], "O38": [5.19, 3.3, 3.35], "O39": [0.21, 6.23, 1.0], "O40": [3.24, 0.99, 2.78], "O41": [0.17, 4.73, 9.59], "O42": [0.91, 6.65, 4.17], "O43": [9.47, 10.35, 9.03], "O44": [1.7, 10.01, 4.28], "O45": [2.45, 6.85, 10.43], "O46": [6.78, 5.02, 4.88], "O47": [5.78, 6.3, 1.88], "O48": [5.98, 2.78, 8.81], "O49": [10.55, 3.63, 1.44], "O50": [3.52, 1.16, 5.84], "O51": [9.92, 0.97, 4.46], "O52": [4.34, 8.73, 8.19], "O53": [4.11, 3.74, 6.53], "O54": [4.89, 8.53, 10.82], "O55": [5.25, 6.01, 7.52], "O56": [10.02, 9.07, 4.0], "O57": [6.51, 7.97, 5.59], "O58": [0.98, 3.03, 7.03], "O59": [4.65, 9.75, 4.46], "O60": [8.87, 6.41, 2.65], "O61": [7.66, 8.47, 0.38], "O62": [3.41, 2.37, 0.53], "O63": [7.3, 1.08, 3.52], "O64": [8.87, 6.82, 5.34], "O65": [8.54, 0.46, 0.73], "O66": [9.07, 2.29, 6.86], "O67": [7.85, 4.05, 2.41], "O68": [2.81, 10.54, 0.41], "O69": [7.53, 7.61, 8.38], "O70": [5.66, 10.69, 1.51], "O71": [9.84, 4.11, 4.41], "O72": [6.04, 10.35, 6.89], "O73": [6.3, 2.59, 0.79], "O74": [10.92, 0.94, 1.97], "O75": [0.5, 8.24, 6.59], "O76": [1.64, 9.1, 9.21], "O77": [10.29, 7.79, 9.43], "O78": [2.63, 3.78, 9.35], "O79": [3.59, 0.92, 8.82], "O80": [8.37, 5.52, 10.86], "O81": [0.57, 10.71, 7.01], "O82": [2.87, 4.91, 1.76], "O83": [3.44, 7.96, 5.93], "O84": [5.09, 5.59, 10.27], "O85": [6.61, 10.75, 9.64], "O86": [8.71, 9.92, 6.14], "O87": [10.83, 8.96, 1.07], "O88": [7.55, 9.1, 3.23], "O89": [2.63, 8.15, 2.28], "Zn90": [9.31, 9.74, 10.92], "Zn91": [3.38, 3.04, 2.48], "Zn92": [2.5, 2.79, 5.85], "Zn93": [7.36, 7.53, 2.01], "Zn94": [2.01, 5.19, 3.55], "Zn95": [7.1, 1.61, 10.35], "Zn96": [2.75, 7.88, 4.16], "Zn97": [6.07, 10.35, 3.41], "Zn98": [5.56, 3.35, 5.28], "Zn99": [5.35, 5.39, 3.52], "Zn100": [10.04, 3.86, 6.28], "Zn101": [10.63, 7.55, 2.73], "Zn102": [8.13, 1.13, 5.47], "Zn103": [3.49, 9.87, 9.66], "Zn104": [3.84, 5.79, 6.11], "Ba105": [6.45, 4.66, 0.59]}}, "gap_in_hse06_ev": 2.61, "gap_in_r2scan_ev": 1.39, "levels": [{"charges": "0/−1", "above_valence_edge_in_hse06_ev": 0.38, "below_conduction_edge_in_hse06_ev": 2.23, "above_valence_edge_in_r2scan_ev": 0.25, "notes_on_hse06": ["Here the spin changes on the atoms beside the Ba, and hardly on the Ba itself."]}], "vertical_levels": [{"from_charge": "0", "to_charge": "−1", "above_valence_edge_in_hse06_ev": 1.58, "below_conduction_edge_in_hse06_ev": 1.03}], "states_in_hse06": [{"charge": "0", "unpaired_electrons": 1, "carriers": "on or beside the defect", "lowest_of_the_charges_tried_at_fermi_levels": "below 0.38 eV", "formation_energy_in_r2scan_ev": -1.22, "bonds_of_the_added_Ba": "O at 2.40, O at 2.55, O at 2.65, O at 2.79, O at 2.90, O at 2.91, O at 2.94, O at 3.16, O at 3.20 Å", "atoms_with_most_spin": [{"atom": "O80", "spin": 0.85, "from_the_added_atom_angstrom": 2.7, "bonds": "Ga at 1.89, In at 2.17, Ba at 2.65 Å"}], "other_minima": [{"uncorrected_energy_over_this_in_hse06_ev": -0.4, "unpaired_electrons": 1, "carriers": "some trapped elsewhere in the film"}], "unpaired_electrons_tried_in_either_method": [1], "starts": {"HSE06": 3, "r²SCAN": 10}, "largest_force_ev_per_angstrom": 0.029, "relaxed_positions_of_atoms_that_moved_over_0.15_angstrom": {"Ga2": [9.66, 5.3, 1.27], "Ga3": [8.26, 4.59, 3.76], "Ga5": [6.28, 9.43, 11.18], "Ga6": [4.3, 0.74, 1.12], "Ga7": [6.59, 2.13, 2.77], "Ga15": [7.56, 3.03, 8.14], "In16": [9.33, 6.17, 8.86], "In18": [4.32, 4.41, 8.48], "In26": [10.71, 1.43, 8.09], "In29": [1.66, -0.55, 1.83], "O37": [8.36, 2.73, 9.96], "O39": [0.27, 6.41, 1.09], "O44": [1.71, 10.17, 4.24], "O47": [5.66, 6.39, 1.87], "O48": [5.81, 2.89, 8.81], "O54": [4.82, 8.46, 10.64], "O55": [5.32, 5.97, 7.38], "O59": [4.55, 9.64, 4.55], "O60": [8.62, 5.97, 2.61], "O61": [7.71, 8.28, 0.41], "O63": [7.19, 0.71, 3.73], "O64": [8.91, 6.91, 5.48], "O65": [8.64, 0.33, 0.79], "O66": [9.01, 2.19, 7.24], "O67": [8.0, 3.25, 2.49], "O68": [2.92, 10.72, 0.35], "O70": [5.36, 10.0, 1.67], "O71": [9.77, 4.03, 4.58], "O73": [5.99, 1.65, 1.1], "O75": [0.55, 8.14, 6.73], "O77": [10.24, 7.9, 9.53], "O80": [8.52, 5.56, 10.78], "O84": [4.8, 5.69, 10.07], "O85": [6.64, 10.57, 9.76], "O87": [10.96, 9.12, 1.07], "O88": [7.68, 8.92, 3.26], "Zn93": [7.35, 7.36, 2.08], "Zn95": [7.25, 1.26, 10.58], "Zn96": [3.03, 7.94, 4.1], "Zn97": [6.05, 9.94, 3.46], "Zn100": [9.8, 3.85, 6.48], "Zn101": [11.12, 7.77, 2.76], "Zn102": [8.07, 1.06, 5.62], "Ba105": [6.17, 4.09, 0.39]}}, {"charge": "−1", "unpaired_electrons": 0, "lowest_of_the_charges_tried_at_fermi_levels": "above 0.38 eV", "formation_energy_in_r2scan_ev": -0.97, "correction_included_in_hse06_ev": 0.04, "bonds_of_the_added_Ba": "O at 2.42, O at 2.46, O at 2.59, O at 2.81, O at 2.87, O at 2.92, O at 2.96 Å", "unpaired_electrons_tried_in_either_method": [0], "starts": {"HSE06": 1, "r²SCAN": 7}, "largest_force_ev_per_angstrom": 0.026, "relaxed_positions_of_atoms_that_moved_over_0.15_angstrom": {"Ga2": [9.58, 5.32, 1.19], "Ga3": [8.28, 4.65, 3.76], "Ga5": [6.25, 9.48, 11.17], "Ga6": [4.28, 0.79, 1.12], "Ga7": [6.59, 2.17, 2.75], "Ga15": [7.57, 3.0, 8.11], "In18": [4.33, 4.41, 8.5], "In26": [10.69, 1.44, 8.08], "In29": [1.65, -0.58, 1.82], "O37": [8.4, 2.64, 9.87], "O39": [0.26, 6.39, 1.09], "O47": [5.67, 6.42, 1.88], "O48": [5.82, 2.89, 8.8], "O54": [4.81, 8.48, 10.65], "O55": [5.33, 5.96, 7.39], "O60": [8.7, 6.04, 2.66], "O63": [7.19, 0.74, 3.7], "O64": [8.91, 6.91, 5.48], "O66": [9.01, 2.18, 7.17], "O67": [7.99, 3.31, 2.5], "O68": [2.91, 10.72, 0.35], "O70": [5.35, 10.05, 1.67], "O71": [9.77, 4.02, 4.59], "O73": [5.97, 1.71, 1.08], "O80": [8.45, 5.64, 10.83], "O84": [4.8, 5.7, 10.09], "O85": [6.6, 10.6, 9.73], "O87": [10.94, 9.11, 1.05], "O88": [7.68, 8.93, 3.24], "Zn93": [7.4, 7.35, 2.0], "Zn95": [7.24, 1.27, 10.57], "Zn96": [2.94, 7.91, 4.11], "Zn97": [6.06, 9.95, 3.44], "Zn100": [9.8, 3.88, 6.49], "Zn101": [11.05, 7.73, 2.75], "Zn102": [8.08, 1.06, 5.6], "Ba105": [6.32, 4.16, 0.33]}}]}